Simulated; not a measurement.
{"material": "amorphous Ge₂₁Sb₅Te₇₄", "family": "selector and phase-change alloys", "design": {"base": "Te", "second": "Sb", "second_percent": 5, "third": "Ge", "third_percent": 21, "fourth": null, "fourth_percent": 0}, "nominal_atomic_percent": {"Ge": 21.0, "Sb": 5.0, "Te": 74.0}, "method": "One cell of this glass, which learned potentials quenched from the melt and DFT then relaxed. One cell's values scatter about the glass's. The melts were cooled under a load, which was chosen to bring six trial glasses near their measured densities. So fast a quench leaves more disorder than a real glass has, and the composition may really crystallise or unmix. VASP then calculated the cells in r²SCAN+rVV10 at one k-point, without spin. A cell counts as relaxed if no force is over 0.15 eV/Å. A learned potential proposes how the ions follow a strain or a field, and directions in which it slides are pinned. That can leave one cell's modulus a fifth too high. The moduli are Voigt's averages, an upper bound. Neighbours are counted within 0.4 Å of the sum of their covalent radii but not across four-membered rings, and their means are over the atoms. The mean bond length averages each kind of bond's median. The formation energy is from the elements' crystals and molecules, whose runs had their own cutoff and k-meshes, with no correction. The electrons' responses are plain r²SCAN's. The spectrum is of independent electrons on a finer mesh, with the empty bands raised by HSE06's shift. Tauc's line is fitted where α is 100,000 to 400,000 per cm. The index is at 1550 nm, from that spectrum alone. The index leaves out the defects' absorption, below the Tauc gap or under 0.25 eV in r²SCAN. A nearly gapless cell's index can be a fifth from the others'.", "check_against_measurements": {"summary": "Against measurements on chalcogenide films and glasses, this method's mean error, and its root-mean-square error in a change, were: density 3% low and 4% (32 cases, and 1 with no value); Young's modulus 14% low and 20% (32 cases); index 7% high and 11% (18 cases); dielectric constant κ 4% high and 24% (8 cases, and 2 with no value); Tauc gap 22% low and 29% (27 cases). Over amorphous materials of all sorts, they were 1% high and 2% for 50 bond lengths, and 1% high and 13% for 53 coordination numbers. Between like materials the Tauc gap did no better than predicting no change. There were too few cases to judge dielectric constant κ. No formation energy or thermal conductivity was compared.", "properties": {"density": {"bar": "met", "least_change_taken_as_resolved": "10%"}, "Young's modulus": {"bar": "missed, with an error in a change of 20%, against a bar of 13% and 44% for predicting no change", "least_change_taken_as_resolved": "22%"}, "refractive index": {"bar": "missed, with an error in a change of 11%, against a bar of 3.5% and 22% for predicting no change", "least_change_taken_as_resolved": "13%"}, "mean bond length": {"bar": "missed, with an error in a change of 2.7% among films, against a bar of 2% and 22% for predicting no change", "least_change_taken_as_resolved": "4%"}, "mean coordination number": {"bar": "missed, with an error in a change of 13% (15% among films), against a bar of 10% and 69% for predicting no change", "least_change_taken_as_resolved": "17%"}}, "failed": {"Tauc gap, between like materials": "an error in a change of 29%, against a bar of 9% and 24% for predicting no change"}}, "atoms_in_the_cell": {"Ge": 21, "Sb": 4, "Te": 73}, "density_g_per_cm3": 5.448, "youngs_modulus_gpa": 18.806, "mean_coordination": 2.531, "mean_bond_length_angstrom": 2.71, "formation_energy_ev_per_atom": 0.053, "refractive_index": 4.207, "tauc_gap_ev": 0.675, "bulk_modulus_gpa": 15.736, "shear_modulus_gpa": 7.229, "hse06_gap_between_levels_at_gamma_ev": 0.273, "failures": ["It gave no response to a field. Its gap in r²SCAN is under 0.25 eV, which is too narrow for a finite field."], "structure_from_the_learned_potential": {"cubic_cell_side_angstrom": 14.961, "positions_angstrom": {"Ge": [[0.9, 12.573, 10.985], [4.275, 13.909, 13.08], [14.089, 4.351, 6.192], [7.311, 6.247, 2.242], [7.681, 12.259, 0.19], [12.07, 3.312, 7.742], [11.383, 13.091, 0.791], [7.388, 12.911, 11.315], [2.989, 6.765, 8.978], [0.319, 4.975, 2.327], [2.594, 4.59, 5.538], [7.842, 10.604, 5.178], [14.874, 7.943, 14.73], [0.085, 12.459, 4.077], [3.787, 7.155, 0.559], [12.091, 6.964, 8.455], [12.594, 1.359, 14.007], [14.039, 4.797, 11.74], [5.447, 2.331, 5.292], [5.431, 4.079, 8.743], [8.232, 1.795, 7.836]], "Sb": [[9.748, 11.54, 8.508], [1.225, 1.295, 12.005], [14.545, 8.984, 11.136], [10.115, 4.068, 11.243]], "Te": [[1.055, 8.275, 8.068], [12.892, 13.759, 4.765], [10.963, 12.786, 13.185], [8.015, 3.708, 1.698], [1.814, 8.608, 1.44], [0.024, 10.044, 5.053], [5.058, 7.419, 2.845], [4.351, 1.13, 7.33], [9.025, 9.629, 3.021], [14.678, 2.949, 14.01], [3.885, 1.69, 12.722], [6.782, 14.652, 7.147], [2.702, 4.658, 10.392], [11.468, 8.578, 10.294], [1.866, 14.248, 9.213], [6.705, 6.211, 10.01], [10.232, 2.497, 13.785], [8.92, 7.042, 4.159], [1.719, 0.817, 1.286], [12.575, 11.021, 1.866], [13.507, 11.699, 10.352], [13.255, 12.862, 7.468], [7.708, 2.369, 10.305], [7.684, 5.033, 13.64], [14.337, 5.73, 8.871], [10.192, 5.178, 8.173], [13.322, 6.831, 1.628], [5.514, 11.836, 4.95], [1.24, 13.732, 13.312], [4.099, 3.706, 3.595], [4.917, 8.37, 9.678], [10.586, 1.236, 6.892], [9.407, 2.632, 3.89], [6.748, 0.465, 4.006], [9.12, 13.079, 2.176], [9.385, 13.931, 9.929], [3.657, 9.877, 5.382], [12.528, 0.356, 1.46], [13.615, 9.948, 13.635], [5.868, 1.284, 1.425], [5.07, 5.193, 12.519], [2.918, 10.48, 8.118], [4.734, 8.255, 13.327], [12.045, 7.628, 5.925], [4.096, 10.954, 13.956], [8.2, 7.346, 0.048], [11.374, 4.614, 3.878], [7.226, 3.886, 6.539], [12.836, 14.614, 12.125], [11.66, 4.818, 0.229], [5.003, 13.234, 10.374], [7.976, 10.327, 11.508], [14.33, 0.267, 8.512], [0.114, 12.073, 1.494], [1.444, 1.063, 4.089], [13.68, 3.053, 3.551], [7.229, 14.287, 13.553], [7.826, 8.656, 6.89], [5.637, 11.179, 1.291], [0.983, 6.667, 12.735], [12.288, 2.549, 10.318], [1.297, 2.814, 6.956], [4.33, 6.025, 6.847], [9.242, 10.469, 14.122], [6.99, 10.77, 8.59], [2.26, 10.405, 11.248], [0.876, 6.306, 4.659], [3.577, 4.62, 14.933], [11.867, 6.224, 12.748], [9.339, 12.636, 5.908], [3.94, 14.164, 1.341], [12.279, 10.353, 5.662], [2.18, 13.591, 5.068]]}}, "structure_relaxed_by_dft": {"cubic_cell_side_angstrom": 15.113, "positions_angstrom": {"Ge": [[0.95, 12.645, 11.079], [4.172, 14.265, 13.021], [14.252, 4.38, 6.333], [7.492, 6.336, 2.243], [7.507, 12.504, 0.272], [12.247, 3.236, 7.941], [11.391, 13.25, 0.875], [7.393, 13.09, 11.367], [3.076, 6.882, 9.059], [0.387, 5.116, 2.417], [2.568, 4.68, 5.659], [8.035, 10.746, 5.179], [15.015, 7.855, 14.879], [0.068, 12.539, 4.105], [3.922, 7.217, 0.526], [12.291, 6.988, 8.536], [12.746, 1.348, 14.286], [14.329, 4.638, 11.899], [5.367, 2.396, 5.277], [5.539, 4.127, 8.83], [8.257, 1.874, 7.808]], "Sb": [[9.841, 11.831, 8.506], [1.174, 1.386, 11.996], [14.667, 9.132, 11.262], [10.293, 3.984, 11.423]], "Te": [[1.104, 8.398, 8.191], [13.213, 14.076, 4.867], [11.017, 12.88, 13.411], [8.075, 3.772, 1.766], [1.797, 8.322, 1.552], [0.016, 10.2, 5.273], [5.249, 7.563, 2.777], [4.375, 1.154, 7.368], [9.168, 9.721, 3.021], [14.849, 2.96, 14.149], [3.874, 1.798, 12.474], [6.809, 14.869, 7.092], [2.784, 4.866, 10.605], [11.704, 8.666, 10.345], [1.874, 14.279, 9.248], [6.841, 6.307, 9.986], [10.366, 2.402, 13.972], [9.149, 7.148, 4.115], [1.475, 0.919, 1.479], [12.51, 11.138, 1.963], [13.659, 11.806, 10.506], [13.335, 13.034, 7.461], [7.68, 2.459, 10.259], [7.962, 5.143, 13.706], [14.554, 5.786, 8.882], [10.415, 5.141, 8.367], [13.415, 6.813, 1.664], [5.629, 11.851, 4.966], [1.228, 13.972, 13.375], [3.949, 3.794, 3.612], [5.024, 8.516, 9.68], [10.635, 1.323, 6.887], [9.446, 2.684, 3.987], [6.657, 0.539, 3.96], [9.076, 13.298, 2.189], [9.341, 14.2, 9.983], [3.92, 9.832, 5.588], [12.61, 0.335, 1.605], [13.802, 9.948, 13.854], [5.75, 1.441, 1.374], [5.355, 5.357, 12.585], [3.01, 10.564, 8.289], [4.77, 8.49, 13.499], [12.176, 7.547, 5.96], [3.902, 11.043, 14.27], [8.426, 7.425, 0.04], [11.571, 4.509, 3.862], [7.18, 3.969, 6.54], [13.14, 14.618, 12.519], [11.763, 4.745, 0.33], [5.027, 13.477, 10.405], [8.004, 10.518, 11.586], [14.445, 0.116, 8.742], [15.065, 12.024, 1.543], [1.673, 0.941, 4.252], [13.945, 3.03, 3.558], [7.123, 14.446, 13.631], [8.099, 8.812, 6.927], [5.465, 11.477, 1.456], [0.998, 6.569, 12.867], [12.355, 2.266, 10.506], [1.342, 2.938, 7.148], [4.349, 6.123, 6.882], [9.042, 10.753, 14.267], [7.139, 10.888, 8.605], [2.351, 10.522, 11.396], [0.746, 6.358, 4.837], [3.892, 4.703, 15.018], [12.126, 5.986, 12.926], [9.462, 12.875, 5.884], [3.805, 14.564, 1.124], [12.378, 10.264, 5.733], [2.343, 13.486, 4.899]]}}, "run_times": ["melt and quench on a learned NEP in LAMMPS, and an anneal on PET-MAD-S 1.6, 6 runs (98 to 102 atoms): 662 to 1,082 s each on 4 vCPUs (AMD EPYC, Intel Xeon).", "r²SCAN+rVV10 relaxation in VASP, 6 runs (98 to 102 atoms): 725 to 3,496 s each on 16 vCPUs (AMD EPYC).", "a step, with no result, 4 runs: 120 to 151 s each on 16 vCPUs (AMD EPYC).", "r²SCAN+rVV10 elastic constants in VASP, 6 runs (98 to 102 atoms): 1,049 to 3,464 s each on 16 vCPUs (AMD EPYC, Intel Xeon).", "HSE06 levels in VASP, 4 runs (98 to 102 atoms): 194 to 358 s each on 16 vCPUs (AMD EPYC, Intel Xeon).", "r²SCAN optical spectrum in VASP, 4 runs (98 to 102 atoms): 432 to 881 s each on 16 vCPUs (AMD EPYC, Intel Xeon)."]}